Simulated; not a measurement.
{"material": "rock-salt MgO with 4 Be for Mg in 16 formula units, with its cations in a quasi-random order, as a (001) film at +1% biaxial strain", "wanted": "its permittivity, soft modes and gap, as a capacitor's dielectric", "series": ["rock-salt MgO with n times 1 Be for Mg, with its cations in a quasi-random order, as a (001) film at +1% biaxial strain: the share changes", "rock-salt MgO with 4 Be for Mg in 16 formula units, with its cations in a quasi-random order, as a (001) film under biaxial strain: the strain changes", "rock-salt MgO with 4 Be for Mg in 16 formula units, with its cations in a quasi-random order, as a (hkl) film at +1% biaxial strain: the film's plane changes"], "method": "Plane-wave PAW DFT in VASP 6.6.1 (a patched build, r10), at 0 K and without spin, in a neutral periodic cell, Mg₁₂Be₄O₁₆. It has a cutoff of 600 eV, mostly the GW potentials, a correction for Pulay stress, and 16 k-points, moved a quarter of a step off Γ. Its cations' order is the one in that cell whose pair correlations are nearest to a random alloy's. The learned potential PET-MAD searched for distortions from 33 shaken starts, and PBEsol relaxed its lowest 3 minima and went on from the lowest. As each Be can leave its site in many ways, the stress-free cell at first had three searches, of which a later one replaced the first only if PBEsol put it 3 meV per formula unit lower. As the cell repeats, its added Be atoms form endless rows of sites under 4 Å apart. Each functional relaxed the atoms and the lattice itself, and went on downhill wherever a vibration at Γ was unstable, alone or with a strain, whose stiffness was taken from the learned potential. So only distortions with this cell's period were tried. PBEsol then relaxed the cell again from the lowest minimum of at least eight more searches, each four times as long as the first and from another seed. None ended in another form of this phase that was clearly lower. Lower forms may remain. The film is a bulk cell with no surfaces, which can stretch and shear out of its plane. Its strain is counted from the stress-free cell's lattice in the same functional, with the shear that its dopants' order gives it, and is positive in tension. Force constants are by central differences: along all 93 directions in PBEsol, and along the soft and polar ones (12 in r²SCAN+rVV10 and 19 in the LDA) in the others, with PBEsol's between the rest. Optical permittivities and Born charges are by perturbation theory, which VASP doesn't have for meta-GGAs. So each permittivity that is labelled r²SCAN+rVV10 has that functional's structure and forces, but PBEsol's optical part and Born charges on that structure. For fields of 1 MV/cm, the atoms are relaxed at fixed strain under the field's forces on their zero-field Born charges, with the symmetry that the field leaves. Gaps are on a finer mesh through Γ. A hybrid's is for the r²SCAN+rVV10 structure, as PBEsol's gap there plus the hybrid's change from it on a coarse mesh. The dielectric-dependent hybrid is PBE0 with its share of exact exchange set to 1 over PBEsol's mean optical permittivity there.", "definitions": "Permittivities are relative and at fixed strain, for one domain with classical ions at 0 K, and have no part from moving walls, hopping defects or carriers. a, b and c are the conventional axes of the ideal rock-salt structure, as this cell deforms them. Where it shears them, values along a, b and c are along the three perpendicular directions that lie nearest to them. A mean is a third of the trace. A numerical range is for every force constant being 0.1 eV/Å² stiffer or softer, and a permittivity is given as over a value where a direction that carries a dipole is too flat to resolve. The permittivity between two fields is the change in electric displacement over the change in field, each applied to the relaxed cell. An axis's soft mode is the lowest transverse vibration that gives at least a tenth of the ions' permittivity along it, or else the one that gives most. Where several give about a tenth, a slight change in the forces can change which that is. Even with no strain, a film's plane can split equal vibrations, and so their share. A negative frequency is an imaginary one. A polar distortion is one that allows a polarisation which the ions on their ideal sites wouldn't, and may be only a dopant's off-centring. Shifts are from the nearest ideal sites, less the anions' mean shift. Their polarisation has no part from the electrons, and includes that of the atoms that move around a dopant or vacancy, which isn't ferroelectricity. Space groups hold within 0.012 Å, and coordinations are Hoppe's effective ones. A cell's framework is the bonds of the cations on Mg's sites, up to 1.3 times each one's mean length. The cell counts as its phase while it keeps most of the ideal framework's bonds, gains few others, and keeps roughly its shape, so it may be tilted, distorted, or rebuilt around a dopant.", "known_errors": ["Against measurements, where the first method is judged by marks that were set beforehand. In these checks alone, a cell with any polar distortion counts as having a 1/ε of 0, since none of the measured crystals is ferroelectric.", "1/ε of rock-salt oxides at room temperature, in r²SCAN+rVV10, PBEsol and the LDA: 4 values are off by a mean 20%, 32% and 29%, or with signs −18%, −32% and −27% (mark 20%). That passes.", "1/ε between undoped oxides or their axes, in r²SCAN+rVV10, PBEsol and the LDA: 20 changes are off by 23%, 24% and 26% of their mean size (mark 50%); the sign is right in 20, 20 and 20 of 20 (mark 80%). That passes. Scored again afterwards, with each polar cell's own permittivity: 20 changes are off by 24%, 26% and 26% of their mean size; the sign is right in 20, 19 and 20 of 20.", "1/ε with doping or alloying, in rutile, perovskites and MgO, where Al in rutile has only a sign, in r²SCAN+rVV10, PBEsol and the LDA: 7 changes are off by 132%, 122% and 136% of their mean size (mark 50%); the sign is right in 8, 5 and 7 of 10 (mark 80%). That misses. Scored again afterwards, with each polar cell's own permittivity: 7 changes are off by 62%, 72% and 63% of their mean size; the sign is right in 8, 6 and 7 of 10.", "Anatase's soft mode under strain, with no measurement on strained rutile, in r²SCAN+rVV10, PBEsol and the LDA: 3 changes are off by 113%, 121% and 62% of their mean size (mark 50%); the sign is right in 3, 3 and 3 of 3 (mark 100%). That misses.", "The permittivity in a field has no check against measurements for such oxides.", "Undoped oxides' soft modes at room temperature, in r²SCAN+rVV10, PBEsol and the LDA: 11 values are off by a mean 17%, 27% and 15%, or with signs −14%, −27% and −9% (mark 15%). That misses.", "Lattice constants from rutile to RuO₂, IrO₂ and SnO₂, in r²SCAN+rVV10, PBEsol and the LDA: 6 changes are off by 10%, 17% and 16% of their mean size (mark 20%); the sign is right in 6, 6 and 6 of 6 (mark 100%). That passes.", "Undoped oxides' lattice constants at room temperature, in r²SCAN+rVV10, PBEsol and the LDA: 12 values are off by a mean 0.2%, 0.3% and 1.2%, or with signs −0.2%, −0.3% and −1.2% (mark 0.5%). That passes.", "Undoped oxides' optical permittivity, which for the first method is PBEsol's on its structure, in r²SCAN+rVV10, PBEsol and the LDA: 7 values are off by a mean 15%, 16% and 15%, or with signs 15%, 16% and 15% (mark 10%). That misses.", "Undoped oxides' gaps, mostly optical ones, in HSE06, the dielectric-dependent hybrid, r²SCAN+rVV10, PBEsol and the LDA: 18 values are off by a mean 8%, 6%, 29%, 42% and 40%, or with signs −2.6%, 3.0%, −29%, −42% and −40% (mark 10%); 11 changes are off by 38%, 20%, 38%, 48% and 43% of their mean size (mark 50%); the sign is right in 10, 11, 10, 9 and 10 of 11 (mark 80%). That passes.", "Measured films of about Mg₁₃Be₃O₁₆ have a permittivity of 18 (Lee and others), nearly twice MgO's, which this method misses: r²SCAN+rVV10 gives about 9.6, against MgO's 9.5.", "A finer k-mesh moved a soft mode's force constant by up to 0.1 eV/Å² in rutile, anatase and SrTiO₃, which is about 3% of a permittivity of 100, and 30% of one of 1,000. Equivalent axes can differ by as much. Four cases were repeated whole on finer meshes, which moved their gaps by under 1%.", "In the first 63 repeats in Quantum ESPRESSO, with other potentials, PBEsol's 1/ε differed by a median 3%. Soft crystals differed more: KTaO₃'s permittivity was about 330 here and 2,500 there, and BaO's 109 and 75.", "A doped cell is one arrangement, and not an average over them. So the arrangement, and the cell's shape, can decide the sign of a change, and of a trend with the share.", "The learned potential slightly favours polar forms. Of the first 135 cells that were searched again from another seed, two ended lower, by 1 and 4 meV per formula unit. "], "static_permittivity_normal_to_the_film": {"r²SCAN+rVV10": 9.25, "PBEsol": 9.82, "LDA": 9.37}, "static_permittivity_along_a_b_c": {"r²SCAN+rVV10": [10.2, 9.84, 9.28], "PBEsol": [10.9, 10.5, 9.86], "LDA": [10.4, 9.99, 9.41]}, "mean_static_permittivity": {"r²SCAN+rVV10": 9.79, "PBEsol": 10.4, "LDA": 9.92}, "principal_static_permittivities": {"r²SCAN+rVV10": [8.78, 9.49, 11.1], "PBEsol": [9.25, 9.99, 12.0], "LDA": [8.75, 9.43, 11.6]}, "optical_permittivity_along_a_b_c": {"PBEsol on the r²SCAN+rVV10 structure": [3.19, 3.18, 3.16], "PBEsol": [3.21, 3.2, 3.18], "LDA": [3.16, 3.15, 3.13]}, "normal to the film": {"static_permittivity's_numerical_range": {"r²SCAN+rVV10": [9.18, 9.32], "PBEsol": [9.74, 9.92], "LDA": [9.3, 9.45]}, "permittivity_between_fields_of_±1_MV_per_cm": {"r²SCAN+rVV10": 9.25, "PBEsol": 9.83, "LDA": 9.37}, "polarisation_gained_in_each_field_uC_per_cm2": {"r²SCAN+rVV10": [0.73, 0.73], "PBEsol": [0.78, 0.78], "LDA": [0.74, 0.74]}, "energy_stored_in_each_field_J_per_cm3": {"r²SCAN+rVV10": [0.36, 0.37], "PBEsol": [0.39, 0.39], "LDA": [0.37, 0.37]}}, "soft_mode_along_a_b_c_per_cm": {"r²SCAN+rVV10": [397, 393, 434], "PBEsol": [259, 375, 428], "LDA": [385, 426, 392]}, "its_share_of_the_ions'_permittivity": {"r²SCAN+rVV10": [0.09, 0.13, 0.07], "PBEsol": [0.07, 0.15, 0.07], "LDA": [0.09, 0.1, 0.07]}, "the_cell's_lowest_and_highest_optical_vibration_per_cm": {"PBEsol": [162, 943]}, "gap_eV": {"r²SCAN+rVV10": 5.43, "PBEsol": 4.43, "LDA": 4.77, "HSE06": 6.4, "dielectric-dependent hybrid": 7.81}, "dielectric-dependent_hybrid's_share_of_exact_exchange": 0.315, "space_group": {"r²SCAN+rVV10": "P1, whose arrangement is itself polar", "PBEsol": "P1, whose arrangement is itself polar", "LDA": "P1, whose arrangement is itself polar"}, "a_b_c_A": {"r²SCAN+rVV10": [4.192, 4.184, 4.149], "PBEsol": [4.21, 4.205, 4.167], "LDA": [4.157, 4.155, 4.116]}, "angles_deg": {"r²SCAN+rVV10": [91.5, 91.4, 88.5], "PBEsol": [91.5, 91.3, 88.6], "LDA": [91.4, 91.2, 88.7]}, "volume_per_formula_unit_A3": {"r²SCAN+rVV10": 18.18, "PBEsol": 18.42, "LDA": 17.75}, "mean_polar_shift_of_Mg_along_a_b_c_A": {"r²SCAN+rVV10": [-0.055, -0.051, 0.068], "PBEsol": [-0.056, -0.052, 0.069], "LDA": [-0.052, -0.049, 0.064]}, "polarisation_of_the_ions'_shifts_by_formal_charges_uC_per_cm2": {"r²SCAN+rVV10": 52.5, "PBEsol": 51.4, "LDA": 50.8}, "as_a_film": {"normal_along_a_b_c": [0.01, 0.01, 1.0], "mean_stress_in_the_plane_GPa": {"r²SCAN+rVV10": 2.6, "PBEsol": 2.3, "LDA": 2.6}, "energy_over_the_stress-free_cell_meV_per_formula_unit": {"r²SCAN+rVV10": 2.9, "PBEsol": 2.6, "LDA": 2.8}}, "what_explains_them_in_r²SCAN+rVV10": {"by_element": {"Be": {"mean_bond_A": 1.595, "shortest_bond_A": 1.549, "coordination": 3.0, "largest_shift_A": 0.97, "mean_PBEsol_born_charge_along_a_b_c_e": [1.86, 1.84, 1.83]}, "Mg": {"mean_bond_A": 2.086, "shortest_bond_A": 1.971, "coordination": 5.8, "largest_shift_A": 0.26, "mean_PBEsol_born_charge_along_a_b_c_e": [1.98, 1.98, 1.98]}, "O": {"largest_shift_A": 0.31, "mean_PBEsol_born_charge_along_a_b_c_e": [-1.95, -1.95, -1.94]}}, "framework's_bonds": {"ideal": 96, "lost": 12, "new": 0}, "valence_edge": {"over_the_mean_potential_at_the_oxygen_cores_eV": 121.5, "elements'_shares": {"O": 0.97}}, "conduction_edge": {"over_the_mean_potential_at_the_oxygen_cores_eV": 126.92, "elements'_shares": {"O": 0.51, "Mg": 0.34, "Be": 0.15}}}, "changes": {"from": "rock-salt MgO with 4 Be for Mg in 16 formula units, with its cations in a quasi-random order, as a (001) film at 0% biaxial strain", "1000 over the static permittivity normal to the film": {"r²SCAN+rVV10": 7.3, "PBEsol": 7.1, "LDA": 6.7, "methods_agree_on_the_sign": "yes"}, "1000 over the mean static permittivity": {"r²SCAN+rVV10": -1.9, "PBEsol": -1.6, "LDA": -1.2, "methods_agree_on_the_sign": "yes"}, "the permittivity between fields of ±1 MV/cm normal to the film": {"r²SCAN+rVV10": -0.66, "PBEsol": -0.77, "LDA": -0.61, "methods_agree_on_the_sign": "yes"}, "the gap, in eV": {"r²SCAN+rVV10": -0.08, "PBEsol": -0.07, "LDA": -0.08, "HSE06": -0.09, "dielectric-dependent hybrid": -0.09, "methods_agree_on_the_sign": "yes"}}, "r²SCAN+rVV10_structure": {"cell_A": [[4.196, 4.182, 4.045], [4.295, 4.292, -4.252], [-4.088, 4.184, -4.154]], "fractional_positions": {"Be": "0.2231 0.9202 0.7445; 0.9951 0.9122 0.9786; 0.9855 0.6453 0.7495; 0.7588 0.3886 0.7658", "Mg": "0.0093 0.2617 0.2441; 0.2492 0.2345 0.0043; 0.9992 0.4949 0.4978; 0.4888 0.2499 0.7566; 0.2592 0.5034 0.2479; 0.2546 0.7655 0.4910; 0.5079 0.0067 0.5128; 0.7638 0.0123 0.2527; 0.7640 0.2463 0.5058; 0.5061 0.7684 0.2559; 0.4980 0.5092 0.9990; 0.7313 0.7624 0.9906", "O": "0.0135 0.0182 0.5010; 0.9743 0.2801 0.7459; 0.0034 0.5217 0.9870; 0.5182 0.0089 0.0204; 0.2723 0.0067 0.2700; 0.5199 0.5016 0.5244; 0.0102 0.7759 0.2218; 0.2257 0.5167 0.7481; 0.2506 0.2797 0.4859; 0.5109 0.2638 0.2537; 0.7561 0.0098 0.7649; 0.4577 0.7877 0.7551; 0.2339 0.7861 0.9862; 0.7477 0.5143 0.2468; 0.7392 0.2833 0.9834; 0.7725 0.7637 0.5087"}}, "run_times": ["a search with the learned potential PET-MAD, 11 runs (32 atoms): 122 to 340 s each on 16 vCPUs (AMD EPYC).", "a search with the learned potential PET-MAD, 9 runs (32 atoms): 151 to 281 s each on 32 vCPUs (AMD EPYC, Intel Xeon).", "PBEsol relaxation in VASP, 18 runs (32 atoms): 58 to 169 s each on 32 vCPUs (AMD EPYC, Intel Xeon).", "PBEsol forces on displaced atoms in VASP, 28 runs (32 atoms): 299 to 779 s each on 32 vCPUs (AMD EPYC, Intel Xeon).", "r²SCAN+rVV10 relaxation in VASP, 2 runs (32 atoms): 549 to 939 s each on 32 vCPUs (AMD EPYC, Intel Xeon).", "PBEsol permittivity and Born charges by perturbation theory in VASP, 4 runs (32 atoms): 255 to 367 s each on 32 vCPUs (AMD EPYC).", "r²SCAN+rVV10 forces on displaced atoms in VASP, 14 runs (32 atoms): 244 to 558 s each on 32 vCPUs (AMD EPYC, Intel Xeon).", "r²SCAN+rVV10 relaxation under constant forces in VASP, 4 runs (32 atoms): 285 to 398 s each on 32 vCPUs (AMD EPYC, Intel Xeon).", "PBEsol relaxation under constant forces in VASP, 4 runs (32 atoms): 86 to 648 s each on 32 vCPUs (AMD EPYC).", "LDA relaxation in VASP, 2 runs (32 atoms): 110 to 114 s each on 32 vCPUs (AMD EPYC).", "LDA forces on displaced atoms in VASP, 9 runs (32 atoms): 82 to 381 s each on 32 vCPUs (AMD EPYC, Intel Xeon).", "LDA permittivity and Born charges by perturbation theory in VASP, 2 runs (32 atoms): 254 to 296 s each on 32 vCPUs (AMD EPYC).", "LDA relaxation under constant forces in VASP, 4 runs (32 atoms): 63 to 95 s each on 32 vCPUs (AMD EPYC, Intel Xeon).", "r²SCAN+rVV10 levels on a fine mesh in VASP (32 atoms): 140 s on 32 vCPUs (AMD EPYC).", "PBEsol levels on a fine mesh in VASP, 3 runs (32 atoms): 107 to 128 s each on 32 vCPUs (AMD EPYC).", "LDA levels on a fine mesh in VASP (32 atoms): 92 s on 32 vCPUs (AMD EPYC).", "HSE06 single point in VASP, 2 runs (32 atoms): 361 to 606 s each on 32 vCPUs (AMD EPYC).", "dielectric-dependent hybrid single point in VASP (32 atoms): 415 s on 32 vCPUs (Intel Xeon)."]}